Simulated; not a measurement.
{"formula": "Sr2Zn3Al4Si", "space_group": "P-4m2", "property": "optical response and colour of a metal", "method": {"name": "r²SCAN", "program": "dft", "known_error": "In our tests on 21 metals, its reflectance near 633 nm missed the measured one by 4 percentage points in the median, but by 19 to 28 in copper, TiN and AuAl₂, and in an earlier test by 38 in VN."}, "notes": ["The spectrum is that of independent particles, without local fields or spin–orbit coupling. The free electrons' damping isn't calculated, but taken as 0.1 eV. The transitions between bands are smeared by 0.1 eV, and their lifetimes, which would smooth peaks and dips, are left out.", "A reflectance is a flat surface's at normal incidence, and the colour is that of its mirror reflection in daylight. They and ε are means over polarisations. The film is free-standing and has that mean ε, and the sunlight is AM1.5G. The sphere is far smaller than the wavelength, and a value for a range is a mean over photon energy.", "The lowest plasmon is taken as the first energy at which ε₁ rises through zero with an ε₂ under 2, or under 5 if that zero is sharp. The strongest peak of energy loss can lie far higher. Over 8 eV ε₁ often grazes zero, so the plasmon can be many eV wide, and another zero could have counted. Its energy hasn't been tested against measurement."], "structure": {"cell": {"a": 4.309, "c": 11.008}, "sites": [["Sr", "2g", 0, 0.5, 0.2453], ["Zn", "1a", 0, 0, 0], ["Zn", "2g", 0, 0.5, 0.6369], ["Al", "1c", 0.5, 0.5, 0.5], ["Al", "1d", 0, 0, 0.5], ["Al", "2g", 0, 0.5, 0.87], ["Si", "1b", 0.5, 0.5, 0]], "relaxed_in": "r²SCAN", "starting_structure": "a calculated one from the Alexandria database"}, "values": {"unscreened_plasma_energy_of_free_electrons_eV": 4.16, "least_unscreened_plasma_energy_over_polarisations_eV": 2.95, "polarisation_of_plasmon_and_onset": "across c", "lowest_plasmon_eV": 12.87, "interband_onset_eV": null, "reflectance_percent": {"450 nm": 58, "550 nm": 55, "633 nm": 57, "650 nm": 56}, "permittivity_at_633_nm": {"ε1": 3.0, "ε2": 27}, "interband_ε2": {"0.5 eV": 75, "0.75 eV": 49, "1 eV": 23, "1.25 eV": 16, "1.5 eV": 15, "2 eV": 27, "3 eV": 20, "5 eV": 4.9}, "colour_CIELAB": {"L*": 80, "a*": 2, "b*": -2, "C*": 3}, "sunlight_absorbed_by_an_opaque_piece_percent": 40, "daylight_through_a_10_nm_film_percent": 19, "width_of_hyperbolic_range_eV": 0.0, "absorption_of_a_small_sphere_in_water_um2_per_um3": {"400 to 700 nm": 11, "700 to 1350 nm": 6.5}, "mean_interband_ε2_from_800_to_2500_nm": 31}, "ground_state": {"method": "r²SCAN", "program": "dft", "energy_above_hull_meV_per_atom": 45, "magnetic_order": "none"}, "notes_on_the_results": {"notes": ["The free electrons' plasma energy is 4.16 eV (4.6 across c and 2.9 along c). The plasmon is given for light polarised across c, where the crystal conducts best. That polarisation's ε₁ first rises through zero at 1.51 eV, but with an ε₂ of 14 that is too damped to count as a plasmon. The lowest zero that is sharp, or has little loss, is the plasmon at 12.87 eV.", "Up to 8 eV, the mean ε₂ of the transitions between bands has a local peak of 27 at 2.0 eV. For light polarised across c, the ε₂ of the transitions between bands is already over 1 at 0.3 eV, the lowest energy that is looked at, so no onset is given. A clear window, in which it stays under 1 just above the plasmon, is looked for only where the plasmon lies under 5 eV.", "At 633 nm, depending on the polarisation, it reflects 59% across c and 51% along c, a contrast of 8 points.", "Between 0.5 and 5 eV, a small sphere of it in water absorbs with its most prominent peak at 1.48 eV, where its cross-section for each volume is 9.9 μm² per μm³ and ε is −1.5 + 14i for the polarisation that absorbs most. By 5 eV that cross-section has risen further, to 89. The sphere's plasmon needs ε₁ near −3.5 and a small ε₂.", "From 2.00 eV to 3.02 eV, ε₁ is negative for one polarisation and positive for another, and that is the widest of several such stretches. But to count as hyperbolic it has to be larger in size than ε₂ in both, and no such range is 0.05 eV wide. Within that stretch it comes nearest at 2.12 eV, where ε is −3.6 + 25i across c and 3.5 + 20i along c."]}, "run_times": {"this_property": ["r²SCAN single point with independent-particle optics (10 atoms, 294 k-points, 147-point k-mesh for the optics, 106 bands, k·p interpolation between the k-points): 64 s on 4 vCPUs (AMD EPYC)."]}}